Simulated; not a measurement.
{"formula": "Sr2RuO4", "space_group": "I4/mmm", "property": "sound speeds, the Debye temperature, and rough estimates of the thermal conductivity", "method": {"name": "Christoffel's equation for sound, starting from the crystal as relaxed in BLYP", "program": "dft", "run_in": "BLYP", "by_quantity": ["Debye temperature, longitudinal speed of sound, transverse speed of sound: BLYP, from the elastic constants"], "in_general": "The elastic constants, from strained cells in the ground state's own method, give the speeds and the Debye temperature. Cahill's model gives the conductivity of a glass, and Slack's formula a rough one for the crystal, with no scattering calculated and the anharmonicity guessed from Poisson's ratio. In our test on 51 measured crystals, with r²SCAN's elastic constants, Slack's was typically off by a factor of 2.6, either way. The ground state's own program gives the stresses. Our own scripts fit the elastic constants to them, and apply the published formulas.", "caveats": ["The ground state's runs didn't search the filling of the open d or f shell, so a state of lower energy, perhaps with a gap, may have been missed."]}, "values": {"longitudinal_sound_speed_of_a_polycrystal_in_km/s": 6.06, "shear_sound_speed_of_a_polycrystal_in_km/s": 3.33, "Debye_mean_of_the_sound_speeds_in_km/s": 3.71, "highest_sound_speed_in_any_direction_in_km/s": 6.31, "lowest_sound_speed_in_any_direction_in_km/s": 3.04, "acoustic_impedance_of_a_polycrystal_in_MRayl": 34.0, "Debye_temperature_from_the_elastic_constants_in_K": 454, "least_lattice_thermal_conductivity_at_300_K_by_Cahill's_model_in_W/(m_K)": 1.03, "lattice_thermal_conductivity_at_300_K_by_Slack's_formula_in_W/(m_K)": null}, "structure": {"cell": {"a": 3.934, "c": 13.026}, "sites": [["Sr", "4e", 0, 0, 0.352], ["Ru", "2a", 0, 0, 0], ["O", "4c", 0, 0.5, 0], ["O", "4e", 0, 0, 0.1626]], "relaxed_in": "BLYP", "starting_structure": "a measured one from the Crystallography Open Database"}, "notes_on_the_results": {"notes": ["Sound, from the elastic constants by the DFT code's BLYP: in a polycrystal 6.06 km/s lengthwise and 3.33 in shear, from a bulk modulus of 123 GPa, a shear modulus of 62.2 GPa and a density of 5.61 g/cm³. Its acoustic impedance is 34.0 MRayl.", "The three waves' speeds in km/s are 6.31, 3.28 and 3.04 along a; 6.04, 3.28 and 3.28 along c. Over all directions they range from 3.04 to 6.31.", "Debye temperature: 454 K, from a mean speed of 3.71 km/s, which is over the single crystal's directions and weights the slowest waves most.", "Cahill's model gives 1.03 W/(m K) at 300 K for the conductivity that its lattice would have as a glass, which is roughly the least that it could have.", "In BLYP it is a metal, whose electrons carry and scatter heat, so Slack's estimate is left out."]}, "run_times": {"this_calculation": ["BLYP relaxation in a fixed cell for the elastic constants, 13 runs (28 atoms, 252 k-points, spin-polarised): from 2.5 min (6 steps) to 5.2 min (5 steps) on 16 vCPUs, summing to 53 min."]}}